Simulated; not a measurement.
{"formula": "Cs3GdO3", "space_group": "C2/m", "property": "orbital make-up of the electronic states", "method": {"name": "r²SCAN+rVV10, with Löwdin's projections of the states", "program": "our DFT code", "known_error": "In our tests on 61 crystals, our DFT code and VASP agreed within 0.05 eV on a centre and 1 point on a share nine times in ten, but another choice of orbitals often changes a share by 10 to 60% of itself, and typically moves a centre by 0.1 eV, or by 0.3 for an early metal's d and 0.7 for a metal's p."}, "notes": ["Our DFT code projects the states on free atoms' orbitals, made orthogonal by Löwdin's method, and our own script averages over energy, so counts and shares are approximate.", "A shell's centre is the mean energy of the middle 80% of its filled states, over all its element's atoms, and its marks are the means around their 10% and 90% points. Its count includes its share of the bonds, so a formally empty shell has one too.", "What a shell has below the lowest energy that is counted, as in the 2s bands of N, O and F, is left out, so its count can be short.", "r²SCAN puts Gd's filled 4f states about 3 eV too high, and its empty ones too low.", "Energies are from the valence-band top, and states are counted down to −12 eV, or −17 for Cs 5p. A shell may have gaps between its marks, so its centre is a mean and needn't be a level. Weight in a distant band can pull a mark far out, and the centre too.", "The shares of the highest filled and the lowest empty state are means over any states that are degenerate with them. Those within 0.3 eV can differ, since a flatter band nearby can outweigh that state.", "The empty d shell of Cs isn't projected on, so the other atoms' shares take in part of that weight.", "The d shell of Gd is wide enough to take in part of the neighbours' states, so its weight in the filled states can be too high.", "These states are calculated without spin–orbit coupling, which would split Cs 5p and Gd 4f.", "The remaining notes are on the crystal's structure and ground state.", "The gap in r²SCAN+rVV10 is typically 20 to 30% too narrow, by our tests.", "r²SCAN+rVV10 can choose the wrong magnetic order, or give one to a crystal that really has none."], "caution": "Some of these results are doubtful; see the notes after them.", "structure": {"cell": {"a": 7.951, "b": 12.556, "c": 7.562, "beta": 100.7}, "sites": [["Cs", "4g", 0, 0.2062, 0], ["Cs", "4h", 0, 0.262, 0.5], ["Cs", "4i", 0.357, 0, 0.1472], ["Gd", "4i", 0.1757, 0, 0.6532], ["O", "4i", 0.1035, 0, 0.3544], ["O", "8j", 0.1955, 0.3608, 0.2303]], "relaxed_in": "r²SCAN+rVV10", "starting_structure": "a calculated one, made by putting other elements into a structure from the Materials Project or the Crystallography Open Database and relaxing it with the learned potential PET-OMat"}, "values": {"filled_shells": {"Cs 5p": {"electrons_per_atom": 5.9, "centre_eV": -8.02, "lower_mark_eV": -8.7, "upper_mark_eV": -7.3}, "Gd 5d": {"electrons_per_atom": 1.5, "centre_eV": -1.32, "lower_mark_eV": -4.1, "upper_mark_eV": -0.5}, "Gd 4f": {"electrons_per_atom": 7.1, "centre_eV": -1.93, "lower_mark_eV": -2.2, "upper_mark_eV": -1.0}, "O 2p": {"electrons_per_atom": 5.1, "centre_eV": -0.81, "lower_mark_eV": -1.9, "upper_mark_eV": -0.1}}, "shares_within_0.3_eV_of_the_valence_band_top_percent": {"O 2p": 87, "Gd 4f": 4, "Gd 5d": 1, "the rest": 8}, "shares_within_0.3_eV_of_the_conduction_band_bottom_percent": {"Gd 5d": 20, "O 2p": 3, "Gd 4f": 2, "the rest": 76}, "shares_of_the_highest_filled_state_percent": {"O 2p": 89, "Gd 4f": 2, "Gd 5d": 1, "the rest": 8}, "shares_of_the_lowest_empty_state_percent": {"Gd 5d": 13, "Gd 4f": 2, "O 2p": 1, "the rest": 84}}, "ground_state": {"method": "r²SCAN+rVV10", "program": "our DFT code", "energy_above_hull_meV_per_atom": 52, "magnetic_order": "antiferromagnetic"}, "notes_on_the_results": {"notes": ["The highest energy at which Cs 5p holds most of the states is −7.11 eV, and the next band begins 4.80 eV above that.", "The rest of the states lies in shells that aren't named, such as most elements' outer s, or in no orbital, as between the atoms. At the conduction-band bottom it is so large that the named shells are a poor description. Most metals' empty p shells aren't projected on, so their neighbours' counts and shares take in part of that weight.", "The remaining notes are on the crystal's structure and ground state.", "Another structure of this formula, one built by analogy in space group P2_1/c, lies 14 meV per atom below the crystal."]}, "run_times": {"this_property": ["Our DFT code, r²SCAN+rVV10 single point with density of states (14 atoms, 4×4×4 k-mesh, 648-point k-mesh for the density of states, spin-polarised): 6.2 min on 16 vCPUs (Intel Xeon)."]}}